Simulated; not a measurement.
{"formula": "V2W2Al", "space_group": "C2/m", "property": "plasma frequency and Fermi velocity", "method": {"name": "r²SCAN", "program": "The DFT code and BoltzTraP2 26.3.1", "known_error": "In our tests on 28 metals, its plasma frequencies missed the measured ones by 13% in the median and were mostly too high, most of all in the magnets Fe and FeSn, at 1.7 and 2.6 times the measured."}, "notes": ["BoltzTraP2 interpolated the bands from 2731 irreducible k-points. The sums over the Fermi surface are at 300 K, without spin–orbit coupling. The plasma frequency is Drude's, unscreened. All electrons are taken to have one mean free path λ, which isn't calculated. Correlations that make electrons heavier are left out.", "These are the figures of the magnetic order that is given, and can change much with that order."], "caution": "The crystal's structure or ground state is in some doubt; see the notes after the results.", "values": {"plasma_frequency_eV": 2.85, "rms_fermi_velocity_1e5_m_per_s": 2.82, "resistivity_times_mean_free_path_1e-16_ohm_m2": 18.8, "lowest_plasma_frequency_eV": 2.46, "highest_plasma_frequency_eV": 3.21, "resistivity_times_mean_free_path_along_best_axis_1e-16_ohm_m2": 16.3, "resistivity_times_mean_free_path_along_worst_axis_1e-16_ohm_m2": 23.1}, "structure": {"cell": {"a": 12.879, "b": 4.343, "c": 2.66, "beta": 98.3}, "sites": [["V", "4i", 0.3994, 0, 0.5794], ["W", "4i", 0.1989, 0, 0.798], ["Al", "2a", 0, 0, 0]], "relaxed_in": "r²SCAN", "starting_structure": "a calculated one from the Alexandria database"}, "ground_state": {"method": "r²SCAN", "program": "dft", "energy_above_hull_meV_per_atom": 90, "magnetic_order": "antiferromagnetic", "kind_of_order_is_decided_in_this_method": false}, "notes_on_the_results": {"notes": ["The plasma frequency is 3.21 eV at 10° from c, 2.84 along b and 2.46 at 10° from the normal to the bc plane, with a root mean square of 2.85. On their own k-mesh, these sums have 0.57 states per eV and atom at the Fermi level.", "The resistivity times λ is 16.3 × 10⁻¹⁶ Ω m² at 13° from c, 18.2 along b and 23.1 at 13° from the normal to the bc plane, with a harmonic mean of 18.8.", "The remaining notes are on the crystal's structure and ground state.", "The magnetic order is undecided, since the lowest states are too close to rank with confidence. Only some starts reach its moments, and DFT often gives such a metal moments that the real one lacks, so this one's may not be real."]}, "run_times": {"this_property": ["r²SCAN single point with band energies, 11 runs (10 atoms, 750 k-points, spin-polarised): from 27 s (bands at 164 k-points) to 1.9 min (bands at 683 k-points) on 16 vCPUs, summing to 8.4 min.", "BoltzTraP2, band interpolation and Boltzmann transport, 4 runs (10 atoms, 14 bands): from 5 s (164 irreducible k-points) to 36 s (2,731 irreducible k-points) on 4 vCPUs (Intel Xeon), summing to 57 s.", "Together these used 2.3 vCPU-hours."]}}